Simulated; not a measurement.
{"property": "core-level binding energies and their shifts (XPS)", "surface": "bare GaN(10-10)", "species": "What this step leaves on the surface.", "step": "Dissociative adsorption, on bare GaN(10-10): NH₃ dissociates at a bond to H", "equation": "NH₃ → NH₂* + H*", "notation": "A star marks what is bound to the surface.", "molecules": ["NH₃, ammonia"], "structure_from": "r²SCAN+rVV10 in our DFT code relaxed it, after a search with a learned potential. In that functional the step's energy is -2.14 eV, where a negative one is downhill. That doesn't show that the step occurs, and the product may have lower forms.", "series": ["Core levels after a step on several surfaces: NH₃ dissociates at a bond to H, changing the surface", "Core levels after a step on bare GaN(10-10): HY dissociates at a bond to H, changing the molecule HY"], "slab": "The slab was cut from the bulk crystal, with 4 bilayers and a bare, relaxed back. The lowest 2 are held. Here its cell has 48 Ga, 49 N and 3 H in all, on 0.99 nm², which makes 1.01 of the added species per nm².", "definition": "A binding energy is the energy that takes one electron out of that atom's core shell, with the other electrons relaxed and the nuclei held, as in the main line of an X-ray photoelectron spectrum (XPS). It counts from the clean face's vacuum level, with the substrate's own lines held where they are on the clean face, as spectra are aligned in practice. A measured spectrum counts from the sample's Fermi level, and so lies several eV lower, so it's the distances between the lines here, the substrate's included, that compare with one. A shift is this line less the other, so that a positive one is a higher binding energy. Its initial-state part is the change in the depth of the shell's Kohn–Sham level without a hole, and its final-state part is the rest, which is negative where the hole is better screened. Satellites, multiplets and vibrations are left out.", "method": "Plane-wave PAW DFT in VASP 6.6.1, in r²SCAN, HSE06 and PBEsol, all on that one structure, with a cutoff of 450 eV, real-space projectors, Gaussian smearing of 0.05 eV, the Γ point, and the Coulomb kernel cut off across the vacuum. The PAW files are Ga_d, N_GW and H. Each energy is the difference of two self-consistent total energies, with and without the hole (ΔSCF). The hole is spherical and has no spin, and the rest of the core is frozen. The runs have no spin. The electron leaves the slab. Our own classical correction turns the thin slab, with a hole in every cell, into a thick solid with one hole. It treats the hole as a charge in a layered dielectric (after Komsa and Pasquarello, Phys. Rev. Lett. 110, 095505, 2013), whose permittivity is the slab's own answer to a field in r²SCAN. With a hole the bands' fillings are held, with few or no empty bands, so VASP's warnings of too few bands and of their order are expected. The energy is minimised until a step gains under 3 meV, or for at most 16 steps (twice, if those still gain over 30), in PBEsol from the ground state's orbitals, and then in each other functional from the last one's. That aims at the state which grows out of the ground state, though where the hole pulls an empty level down, electrons can drift into it. Charges are Bader's, from critic2, and count the hole's own. They're only a rough guide to a shift, since a hole makes its atom's basin swell, and the border between two atoms of one element moves easily. So a species' gain of Bader electrons overstates what the hole draws from the slab, most of all where its atom is bonded to the surface. A bond here is a distance within about 0.4 Å of the sum of two covalent radii.", "scale": "The calculation gives only differences, so each functional is made to match one measured line of each element, which no shift depends on: N 1s at 405.52 eV in NH3 gas (as given by Jana and Herbert, 2023); Ga 2p3/2 at 1116.4 eV from the Fermi level in gallium (as given by the X-Ray Data Booklet), with HSE06 made to match r²SCAN on GaMe3 gas instead. ", "known_errors": "Our lab check was on OH, water and small molecules on oxides, half of them on TiO₂. r²SCAN missed 14 measured shifts between two lines of one element in one sample by 0.30 eV on average, or 11% of their mean size (HSE06 by 0.31 eV and PBEsol by 0.29 eV), and by 1.1 at most, and had the right sign in 14 of the 14 of 0.2 eV or more. It missed 4 distances between lines of unlike elements by 0.34 eV on average, or 0.16% (HSE06 by 0.26 eV and PBEsol by 0.53 eV), and by 0.5 at most. That met our own marks. It had no case like this one, with such a species on this sort of substrate, so these values' errors may be larger. The scale of Ga is set in a metallic crystal, and carries over to other materials less well. On such scales r²SCAN's binding energies of gases were off from measurements by -0.1 to +0.1 eV for Sn, -1.2 to -0.3 eV for Ti, -1.1 to -0.3 eV for Cr, +0.3 to +0.4 eV for Fe and +0.2 to +0.9 eV for Co (at most 0.3%), and no other element was tested. A distance between such a line and another element's has that error too, and shifts between like compounds should be surer. On the molecules by which we chose the PAW files, r²SCAN's shifts differed on average from those of all-electron PySCF, whose whole core relaxes, by 0.04 eV for N (1%; 8 molecules; 0.02 eV in the final-state part alone) and 0.04 eV for Ga (2%; 4 molecules; 0.29 eV in the final-state part alone). In tests on a few insulators and semiconductors, a line moved by 0.03 eV on average and 0.16 at most with the holes twice as far apart, at the same coverage (21 holes, in PBEsol); by 0.03 eV on average and 0.10 at most with a thicker slab (9 holes, in PBEsol); by 0.01 eV on average and 0.08 at most with a finer k-mesh (15 holes, in PBEsol); by 0.03 eV on average and 0.13 at most with a cutoff of 600 eV and exact projectors (9 holes, in r²SCAN). Between our thin slabs of one compound, the distance of the substrate's own lines from each other varies by up to about 0.4 eV (0.7 in SrTiO₃). No shift of a surface species from a free molecule was checked against measurements, and such a one also has the error of the face's vacuum level. The lines are for this coverage, and include the field of the species in the other cells. In three PBEsol tests outside metals, a quarter of the coverage moved a line by 0.14 to 0.37 eV, or 14 to 27% of the species' change to the vacuum level. A line also depends on its structure: bonds 0.02 Å shorter moved one molecule's Hf 4f by 0.22 eV.", "substrate": {"about": "Its own lines are of a hole on one atom near the clean slab's middle, which is only 5 Å under its outermost atoms, moved by their initial-state shifts to the mean of that element's atoms there.", "binding_energy_eV": {"Ga 2p3/2": {"r²SCAN": 1121.56, "HSE06": 1121.52, "PBEsol": 1121.49}, "N 1s": {"r²SCAN": 401.79, "HSE06": 401.79, "PBEsol": 402.08}}, "electronic_permittivity_in_the_slab's_middle_in_r²SCAN": 6.0, "change_of_the_vacuum_level_from_the_clean_face's_in_r²SCAN_eV": -0.74}, "lines": [{"line": "N 1s", "atom": "N1", "which_is": "N in NH2, bonded to 2 H, and to 2 Ga of the surface", "atoms_like_it_with_itself": 1, "bond_lengths_ang": {"H": [1.02, 1.02], "surface Ga": [2.03, 2.15]}, "height_over_the_clean_face's_outermost_heavy_atom_ang": 1.5, "binding_energy_eV": {"r²SCAN": 403.62, "HSE06": 403.62, "PBEsol": 403.7}, "shifts": [{"from": "the substrate's own line", "eV": {"r²SCAN": 1.83, "HSE06": 1.83, "PBEsol": 1.62}, "initial-state_part_in_r²SCAN_eV": 0.73, "final-state_part_in_r²SCAN_eV": 1.1}, {"from": "free NH3's N bonded to 3 H", "eV": {"r²SCAN": -1.9, "HSE06": -1.9, "PBEsol": -1.82}, "initial-state_part_in_r²SCAN_eV": 1.41, "final-state_part_in_r²SCAN_eV": -3.31}], "in_r²SCAN": {"bader_charge_without_and_with_the_hole_e": [-1.35, -1.3], "species'_gain_of_bader_electrons_with_the_hole": 0.4, "correction_for_the_hole's_images_already_included_eV": 3.28}}, {"line": "Ga 2p3/2", "atom": "Ga2", "which_is": "surface Ga bonded to 3 N, and to N of the species", "atoms_like_it_with_itself": 1, "bond_lengths_ang": {"N": [1.86, 1.94, 2.0], "species N": [2.15]}, "height_over_the_clean_face's_outermost_heavy_atom_ang": 0.0, "binding_energy_eV": {"r²SCAN": 1121.88, "HSE06": 1121.9, "PBEsol": 1121.79}, "shifts": [{"from": "the substrate's own line", "eV": {"r²SCAN": 0.32, "HSE06": 0.39, "PBEsol": 0.3}, "initial-state_part_in_r²SCAN_eV": 0.14, "final-state_part_in_r²SCAN_eV": 0.18}], "in_r²SCAN": {"bader_charge_without_and_with_the_hole_e": [1.6, 1.88], "correction_for_the_hole's_images_already_included_eV": 3.02}}, {"line": "Ga 2p3/2", "atom": "Ga3", "which_is": "surface Ga bonded to 3 N, and to N of the species", "atoms_like_it_with_itself": 1, "bond_lengths_ang": {"N": [1.91, 1.95, 1.96], "species N": [2.03]}, "height_over_the_clean_face's_outermost_heavy_atom_ang": 0.0, "binding_energy_eV": {"r²SCAN": 1122.35, "HSE06": 1122.38, "PBEsol": 1122.24}, "shifts": [{"from": "the substrate's own line", "eV": {"r²SCAN": 0.79, "HSE06": 0.86, "PBEsol": 0.75}, "initial-state_part_in_r²SCAN_eV": 0.56, "final-state_part_in_r²SCAN_eV": 0.23}], "in_r²SCAN": {"bader_charge_without_and_with_the_hole_e": [1.63, 1.92], "correction_for_the_hole's_images_already_included_eV": 3.02}}, {"line": "N 1s", "atom": "N4", "which_is": "surface N bonded to H and 3 Ga", "atoms_like_it_with_itself": 1, "bond_lengths_ang": {"H": [1.02], "Ga": [1.95, 1.95, 1.96]}, "height_over_the_clean_face's_outermost_heavy_atom_ang": 0.0, "binding_energy_eV": {"r²SCAN": 402.89, "HSE06": 402.9, "PBEsol": 403.07}, "shifts": [{"from": "the substrate's own line", "eV": {"r²SCAN": 1.1, "HSE06": 1.11, "PBEsol": 0.99}, "initial-state_part_in_r²SCAN_eV": 0.39, "final-state_part_in_r²SCAN_eV": 0.71}], "in_r²SCAN": {"bader_charge_without_and_with_the_hole_e": [-1.48, -1.31], "correction_for_the_hole's_images_already_included_eV": 3.03}}], "agreement_of_the_functionals": {"shifts_whose_sign_they_agree_on": 5, "shifts_whose_sign_they_disagree_on": 0, "their_mean_span": "0.12 eV, or 10% of the shifts' mean size"}, "clean_face's_top_atoms'_binding_energies_in_r²SCAN_eV": ["N bonded to 3 Ga, 0.0 Å deep: 400.98", "Ga bonded to 3 N, 0.3 Å deep: 1122.21", "Ga bonded to 4 N, 0.8 Å deep: 1121.22", "N bonded to 4 Ga, 0.9 Å deep: 402.21"], "structure": {"about": "In Å, with z along the outward normal. The atoms with lines are numbered, and the rest of the species and the slab's nearest atoms follow.", "cell_ang": [[10.845, 0.0, 0.0], [-4.937, 9.095, 0.0], [0.0, 0.0, 22.0]], "atoms": ["N1 0.00 0.00 0.00", "Ga2 1.13 1.07 -1.49", "Ga3 -1.32 -0.40 -1.49", "N4 -2.38 1.24 -1.52", "H 0.47 -0.85 0.31", "H -0.29 0.51 0.83", "H -2.51 1.54 -0.55", "N 0.36 2.76 -1.47", "N 0.25 -0.28 -2.57", "Ga -4.13 1.03 -2.34", "Ga -1.25 2.59 -2.38", "N -2.51 -1.73 -2.29", "N 2.95 1.22 -2.28", "Ga -9.68 -1.96 -2.37", "N -10.78 -3.25 -1.50", "Ga 1.47 4.05 -2.27", "N -3.79 0.51 -4.21", "N -8.01 -1.78 -1.49", "N -1.03 2.02 -4.25", "N -8.15 -4.83 -2.39", "Ga -0.08 0.32 -4.32", "N -10.94 -6.34 -2.36", "N -5.19 -0.25 -1.47", "Ga -12.49 -3.48 -2.27", "Ga 2.67 1.81 -4.20", "Ga -2.84 -1.19 -4.22", "Ga -6.91 -0.45 -2.25", "Ga 4.00 2.70 -1.73", "Ga -4.32 -1.83 -1.73", "Ga -9.94 -4.83 -1.78"]}, "run_times": ["the ground state of a slab in VASP, in PBEsol and then r²SCAN and then HSE06, with its answer to a field (100 atoms): 1,048 s on 16 vCPUs (Intel Xeon).", "a core hole of a slab in VASP, in PBEsol and then r²SCAN and then HSE06, 4 runs (100 atoms): 917 to 1,602 s each on 16 vCPUs (AMD EPYC, Intel Xeon)."]}